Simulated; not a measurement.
{"formula": "AgZnF3", "space_group": "Pm-3m", "property": "surface energy and band edges", "of": {"face": "(1 0 0)", "termination": "half a plane of AgF, with ZnF2 at 1.99 Å beneath it as cut"}, "method": {"name": "r²SCAN on a slab", "program": "dft"}, "notes": ["The cut leaves half of one plane on each side, and a face that ends in a whole plane can have very different values.", "The cut breaks 37.8 Ag–F (2.82 Å) and 6.3 Zn–F (1.99 Å) bonds per nm², for the two new faces together.", "The slab is bare and stoichiometric. A learned potential (PET-OMat) chose its cut and starting positions, from which r²SCAN relaxed it, with its middle held.", "The remaining notes are on the crystal's structure and ground state.", "A real form can lie above another if it is made at high pressure or temperature. DFT can also misrank two forms, as r²SCAN puts rutile above anatase, and hcp Co above bcc.", "r²SCAN puts Cu's and Ag's filled d levels too high, so such a compound's gap is typically 1 to 2 eV too narrow, and can close."], "caution": "Some of these results are doubtful; see the notes after them.", "values": {"surface_energy_J_per_m2": null, "ionisation_energy_eV": null, "electron_affinity_eV": null}, "structure": {"cell": {"a": 3.984}, "sites": [["Ag", "1a", 0, 0, 0], ["Zn", "1b", 0.5, 0.5, 0.5], ["F", "3c", 0, 0.5, 0.5]], "relaxed_in": "r²SCAN", "starting_structure": "a calculated one from the Materials Project", "slab": {"atoms": 40, "thickness_A": 15.9, "surface_cell": {"a": 3.98, "b": 7.97, "gamma": 90.0}}}, "ground_state": {"method": "r²SCAN", "program": "dft", "energy_above_hull_meV_per_atom": 33, "magnetic_order": "none"}, "notes_on_the_results": {"notes": ["More than 3.5 Å below the face, neighbouring atoms move 0.5 Å against each other as the slab relaxes, so it may no longer be a piece of this crystal. So its figures are unreliable, and none is given as a value.", "The remaining notes are on the crystal's structure and ground state.", "The crystal lies 33 meV per atom above another structure of this formula, one built by analogy in space group R-3c."], "on_the_method": {"known_error": "None applies, since it gives no value."}}, "run_times": {"this_property": ["The learned potential PET-OMat, first guess at the structure, which DFT may not use (5 atoms): 14 s on 4 vCPUs (AMD EPYC).", "The learned potential PET-OMat, screening and relaxations of candidate slabs, 3 runs (at most 128 atoms): from 75 s (1 face) to 4.2 min (7 faces) on 16 vCPUs (AMD EPYC), summing to 6.8 min.", "r²SCAN relaxation in a fixed cell, 7 runs (cell with vacuum): from 22 s (30 atoms, 15 k-points, 6 steps) to 3.5 min (90 atoms, 6 k-points, 7 steps) on 16 vCPUs (AMD EPYC), summing to 7.5 min.", "r²SCAN single point, 8 runs: from 5 s (5 atoms, 252 k-points) to 77 s (40 atoms, 18 k-points, cell with vacuum) on 4 vCPUs (AMD EPYC), summing to 4.0 min.", "r²SCAN single point, 5 runs (cell with vacuum): from 27 s (45 atoms, 18 k-points) to 55 s (90 atoms, 9 k-points) on 16 vCPUs (AMD EPYC), summing to 3.0 min.", "r²SCAN single point with band energies, 3 runs (cell with vacuum): from 53 s (45 atoms, 18 k-points, bands at 26 k-points) to 1.8 min (90 atoms, 9 k-points, bands at 16 k-points) on 16 vCPUs (AMD EPYC), summing to 3.7 min.", "r²SCAN single point with band energies, 2 runs (5 atoms, bands at 1 k-point): 3 s (108 k-points) and 4 s (128 k-points) on 4 vCPUs (AMD EPYC).", "HSE06 single point (5 atoms, 128 k-points): 6 s on 16 vCPUs (AMD EPYC).", "HSE06 single point (30 atoms, 8 k-points, cell with vacuum): 5.0 min on 16 vCPUs (AMD EPYC).", "Together these used 7.2 vCPU-hours.", "These runs were for 4 cuts of its faces together."]}}